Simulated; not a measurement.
{"formula": "Ru2ZrSn", "space_group": "P4/mmm", "property": "relaxed structure and formation energy", "method": {"name": "r²SCAN", "program": "dft", "known_error": "On alloys and other crystals with few anions or none in our tests, it missed measured formation enthalpies by 0.05 eV per atom and volumes by 1.5% on average. Its competing phases and elements may have used any of our builds. Put on one zero, their energies agreed within 0.13 meV per atom in nine of ten, but about one magnetic run in fifty ended in another state."}, "notes": ["A learned potential took the relaxation's first steps, and DFT finished it. No distortion of lower symmetry was looked for, except any that an order of spins or orbitals brings, so the crystal may be unstable against one.", "The values with spin–orbit coupling rest on a further run, with no atom moved. All the others leave it out.", "The hull is built from a list of measured and predicted phases of these elements, in the same method. Most of those were relaxed by a learned potential and then loosely by DFT, which in a few left the potential's cell as it was.", "In our tests the cohesive energies of 22 transition metals missed by 0.4 eV per atom on average, and a compound carries its elements' errors in proportion.", "The states at the Fermi level are averaged over about 0.1 eV.", "The formation energy is relative to hcp Ru, ω-Zr (lower in r²SCAN than its usual form) and grey Sn.", "r²SCAN puts grey tin, the reference for Sn, about 0.1 eV per atom too far below white tin, the metal (against the real difference in Mehl et al., arXiv:2010.07168). So a metal's formation energy can be about 0.1 eV too high for each Sn atom, as our fit to measured intermetallics also finds, with a wide scatter. That changes its energy above the hull only where elemental Sn is a competing phase."], "structure": {"cell": {"a": 4.481, "c": 3.317}, "sites": [["Ru", "2e", 0, 0.5, 0.5], ["Zr", "1a", 0, 0, 0], ["Sn", "1c", 0.5, 0.5, 0]], "relaxed_in": "r²SCAN", "before_relaxation": {"source": "a calculated one from the Open Quantum Materials Database", "space_group": "P4/mmm", "cell": {"a": 4.508, "c": 3.347}, "sites": [["Ru", "2e", 0, 0.5, 0.5], ["Zr", "1a", 0, 0, 0], ["Sn", "1c", 0.5, 0.5, 0]]}}, "values": {"formation_energy_eV_per_atom": -0.582, "energy_above_hull_meV_per_atom": 73, "cohesive_energy_eV_per_atom": 5.97, "band_gap_eV": 0.0, "states_at_fermi_level_per_eV_per_atom": 0.09, "unenhanced_sommerfeld_coefficient_mJ_per_K2_per_mol_of_atoms": 0.22, "density_g_per_cm3": 10.27, "volume_Å3_per_atom": 16.65, "magnetic_order": "none", "formation_energy_with_spin_orbit_eV_per_atom": -0.579, "band_gap_with_spin_orbit_eV": 0.0, "states_at_fermi_level_with_spin_orbit_per_eV_per_atom": 0.09, "dimensions_of_bonding": 3, "is_polar": false, "nearest_neighbours_Å": {"Ru–Sn": 2.79, "Ru–Zr": 2.79}, "neighbours": {"Ru": "4 Zr at 2.79 Å, 4 Sn at 2.79 Å and 4 Ru at 3.17 Å", "Zr": "8 Ru at 2.79 Å, 4 Sn at 3.17 Å and 2 Zr at 3.32 Å", "Sn": "8 Ru at 2.79 Å and 4 Zr at 3.17 Å"}, "shortest_distances_of_other_pairs_Å": {"Sn–Sn": 3.32}, "lowest_mixture_of_other_formulas": [{"formula": "Zr5Ru6Sn", "space_group": "Immm", "share_of_atoms": 0.6, "formation_energy_eV_per_atom": -0.686, "structure_is_by_analogy": true}, {"formula": "Ru2Sn3", "space_group": "P-4c2", "share_of_atoms": 0.333, "formation_energy_eV_per_atom": -0.151, "structure_is_from": "the Materials Project"}, {"formula": "Ru", "share_of_atoms": 0.067}], "energy_above_that_mixture_meV_per_atom": -120}, "notes_on_the_results": {"notes": ["The crystal lies 73 meV per atom above another structure of this formula, one from the Materials Project in space group Fm-3m. That structure has a formation energy of −0.655 eV per atom and 16.7 Å³ per atom, and is listed with 4 atoms in its primitive cell. On its own mesh of k-points, that structure's gap is zero in r²SCAN.", "No lower state came from starting with parallel spins.", "It has no gap, as the valence and conduction bands overlap, by at least 0.51 eV.", "With spin–orbit coupling it has no gap, as the valence and conduction bands overlap by at least 0.51 eV. Without it there is none, as they overlap by at least 0.51 eV. The two overlaps come from different k-points, so a change in them needn't all be the coupling's."]}, "run_times": {"relaxation_and_ground_state": ["The learned potential PET-MAD, first guess at the structure, which DFT may not use (4 atoms): 12 s on 4 vCPUs (AMD EPYC).", "r²SCAN single point, 4 runs (4 atoms): from 4 s (448 k-points, light settings) to 7 s (448 k-points, spin-polarised, light settings) on 4 vCPUs (AMD EPYC), summing to 21 s.", "r²SCAN relaxation, 2 runs (4 atoms): 6 s (300 k-points, 4 steps) and 7 s (588 k-points, 3 steps) on 4 vCPUs (Intel Xeon).", "r²SCAN relaxation (4 atoms, 3,146 k-points, 4 steps): 11 s on 16 vCPUs (AMD EPYC).", "r²SCAN single point with band energies, 3 runs (4 atoms, 648 k-points): from 6 s (bands at 17 k-points) to 8 s (bands at 312 k-points) on 4 vCPUs, summing to 21 s.", "r²SCAN single point with band energies (4 atoms, 648 k-points, bands at 955 k-points): 9 s on 16 vCPUs (AMD EPYC).", "r²SCAN single point with density of states (4 atoms, 2,873 k-points): 15 s on 4 vCPUs (AMD EPYC).", "r²SCAN+SOC single point with density of states (4 atoms, 2,873 k-points): 18 s on 16 vCPUs (AMD EPYC).", "r²SCAN+SOC single point with band energies (4 atoms, 2,873 k-points, bands at 12 k-points): 15 s on 16 vCPUs (AMD EPYC).", "Together these used 20 vCPU-minutes."]}}